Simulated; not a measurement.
{"formula": "CsRhF5", "space_group": "Imma", "property": "magnetic ground state among collinear orders", "method": {"name": "r²SCAN", "program": "dft", "known_error": "On insulators without a U in our tests, it told rightly whether a magnet has a net moment or is an antiferromagnet in 124 of 135, missed measured ordered moments by 0.4 μB on average, and gave an order to 9 of 22 that really have none. Its competing phases and elements may have used any of our builds. Put on one zero, their energies agreed within 0.13 meV per atom in nine of ten, but about one magnetic run in fifty ended in another state."}, "notes": ["The moments are spins alone, and a site's is that within a sphere whose radius is about 0.4 of its atom's shortest bond. That holds only a third to three quarters of a 4d or 5d ion's spin.", "A label such as F2 counts that element's sites, in the structure's order."], "caution": "Some of these results are doubtful; see the notes after them.", "structure": {"cell": {"a": 7.622, "b": 8.466, "c": 8.31}, "sites": [["Cs", "4e", 0, 0.25, 0.7149], ["Rh", "4c", 0.25, 0.25, 0.25], ["F", "4e", 0, 0.25, 0.3235], ["F", "8g", 0.25, 0.0267, 0.25], ["F", "8i", 0.196, 0.25, 0.0283]], "relaxed_in": "r²SCAN", "starting_structure": "a calculated one from the Alexandria database"}, "values": {"magnetic_order": "antiferromagnetic", "kind_of_order_is_decided_in_this_method": true, "net_moment_μB_per_formula_unit": 0.0, "site_moments_μB": {"Rh": [0.57, -0.57], "F2": [0.07, -0.07], "F3": [0.07, -0.07]}, "list_of_orders": [{"order": "the ground state's order (spins opposed in all of the Rh–Rh pairs at 3.81 Å and all at 5.93 Å)", "energy_meV_per_magnetic_atom": -2.9}, {"order": "spins opposed in all of the Rh–Rh pairs at 3.81 Å and half at 5.93 Å", "energy_meV_per_magnetic_atom": -2.3}, {"order": "spins opposed in all of the Rh–Rh pairs at 3.81 Å and none at 5.93 Å", "energy_meV_per_magnetic_atom": -1.6}, {"order": "spins opposed in half of the Rh–Rh pairs at 3.81 Å and half at 5.93 Å", "energy_meV_per_magnetic_atom": -1.6}, {"order": "parallel spins", "energy_meV_per_magnetic_atom": 0}]}, "ground_state": {"method": "r²SCAN", "program": "dft", "energy_above_hull_meV_per_atom": 32}, "notes_on_the_results": {"notes": ["By their coarse meshes of k-points, the list's energies can be several meV off.", "The crystal lies 32 meV per atom above another structure of this formula, one built by analogy in space group P2_12_12_1.", "Spins are opposed in all of the Rh–Rh pairs at 3.81 Å. The spins form alternating (110) layers, 2.8 Å apart. The pairs that F bridges at over 140° are Rh–F–Rh at 3.81 Å (144°), all opposed.", "This is the lowest state found from eight collinear starts. The list's distances and energies, per Rh, are from rougher runs with fewer k-points, on the structure relaxed from parallel spins. With the full k-points, and relaxed only where that promised a gain, this state lies 2.9 meV per Rh below parallel spins. Relaxing this order promised next to no gain, so its structure is the one to which the parallel start relaxed. The list leaves out further states, from −1.4 up.", "Without a U, the gap in r²SCAN of a compound with moments on an open d shell can be several times too narrow.", "The ground state leaves out spin–orbit coupling, which is strong on Rh, and can change or remove the moments, and with them the order and any gap."]}}